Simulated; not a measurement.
{"formula": "AgCuHgSnSe4", "space_group": "I-4", "property": "surface energy and work function", "of": {"face": "(1 1 0)", "terminations": ["CuSnSe2, with Se at 1.95 Å beneath it as cut", "Se, with AgHg at 0.10 Å beneath it as cut"]}, "method": {"name": "r²SCAN+rVV10 on a slab", "program": "dft", "known_error": "In our r²SCAN tests, work functions were 0.2 eV too low on average and up to 0.7 (37 faces of 16 crystals), and five elements' mean surface energies within 21% of measurement; compounds' are untested."}, "notes": ["The surface stress is rough: in our test on one face of a metal, it went from 0.8 to 1.9 N/m with the mesh and the thickness.", "The cut breaks 2.0 Ag–Se (2.62 Å), 2.0 Cu–Se (2.41 Å), 2.0 Hg–Se (2.67 Å) and 2.0 Sn–Se (2.58 Å) bonds per nm², for the two new faces together.", "The slab's two sides differ, so its energy and stress are their means, and any pair of numbers is in the order of the terminations.", "The slab is bare and stoichiometric. A learned potential (PET-OMat) chose its cut and starting positions, from which r²SCAN+rVV10 relaxed it, with its middle held. A reconstruction may have been missed, and no other thickness was tried.", "The values leave out spin–orbit coupling.", "The remaining notes are on the crystal's structure and ground state.", "r²SCAN+rVV10 puts Cu's and Ag's filled d levels too high, so such a compound's gap is typically 0.6 to 1.1 eV too narrow, and can close."], "values": {"mean_surface_energy_J_per_m2": 0.49, "work_function_eV": [4.73, 5.5], "mean_tensile_surface_stress_averaged_over_directions_N_per_m": 0.4, "outer_atoms_move_out_from_slab_middle_A": [{"Se": {"least": 0.1, "greatest": 0.41}, "Sn": -0.32, "Cu": -0.59}, {"Se": -0.16}]}, "structure": {"cell": {"a": 5.817, "c": 12.252}, "sites": [["Ag", "2a", 0, 0, 0], ["Cu", "2c", 0, 0.5, 0.25], ["Hg", "2b", 0, 0, 0.5], ["Sn", "2d", 0, 0.5, 0.75], ["Se", "8g", 0.2334, 0.2587, 0.1349]], "relaxed_in": "r²SCAN+rVV10", "starting_structure": "a calculated one from the Open Quantum Materials Database", "slab": {"atoms": 24, "thickness_A": 12.3, "surface_cell": {"a": 7.38, "b": 7.38, "gamma": 112.2}}}, "ground_state": {"method": "r²SCAN+rVV10", "program": "dft", "energy_above_hull_meV_per_atom": 23, "magnetic_order": "none"}, "run_times": {"this_property": ["The learned potential PET-OMat, first guess at the structure, which DFT may not use (8 atoms): 12 s on 4 vCPUs (Intel Xeon).", "The learned potential PET-OMat, screening and relaxations of candidate slabs, 3 runs (at most 112 atoms): from 46 s (1 face) to 5.0 min (14 faces) on 16 vCPUs, summing to 7.3 min.", "r²SCAN+rVV10 relaxation in a fixed cell, 4 runs (cell with vacuum): from 63 s (24 atoms, 25 k-points, 7 steps) to 3.3 min (48 atoms, 21 k-points, 7 steps) on 16 vCPUs (AMD EPYC), summing to 7.3 min.", "r²SCAN+rVV10 single point, 6 runs: from 36 s (8 atoms, 1,024 k-points) to 1.8 min (16 atoms, 520 k-points) on 16 vCPUs (AMD EPYC), summing to 8.5 min.", "r²SCAN+rVV10 single point, 2 runs (8 atoms): 3.4 min (1,040 k-points) and 6.0 min (1,100 k-points) on 4 vCPUs (Intel Xeon).", "r²SCAN+rVV10 single point with band energies (24 atoms, 80 k-points, bands at 29 k-points, cell with vacuum): 8 s on one H100 GPU.", "r²SCAN+rVV10 single point with band energies (48 atoms, 40 k-points, bands at 22 k-points, cell with vacuum): 4.1 min on 16 vCPUs (AMD EPYC).", "Together these used 7.9 vCPU-hours and 8 s of an H100.", "These runs were for 4 cuts of its faces together."]}}